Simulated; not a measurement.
{"formula": "Sr3EuRhO6", "space_group": "R-3c", "property": "surface energy and band edges", "of": {"face": "(0 2 -2 1)", "terminations": ["O, with O at 0.32 Å, SrEuO (out of SrEuO2) at 0.68 Å and O at 1.05 Å beneath it as cut", "O (out of SrEuO2), with Sr2Rh at 1.02 Å, O at 1.33 Å, O at 1.64 Å and SrEuO2 at 2.01 Å beneath it as cut"]}, "method": {"name": "r²SCAN on a slab, with HSE06 for the band edges that are marked so", "program": "dft", "known_error": "We haven't tested such a face's values against measurement."}, "notes": ["The slab was started in the crystal's magnetic order, and no other was tried at the face.", "Its f electrons can settle in other orbitals than the crystal's, which isn't checked directly. In our tests that moved a metal's surface energy by about 0.1 J/m², and made an oxide's far too high.", "The moments are sizes, for each element's outermost atoms, however deep those lie. Each is within a sphere whose radius is about 0.4 of its atom's shortest bond, so a change in that bond at the face changes the value by that alone.", "The cut isn't flat, but goes round some atoms.", "The cut breaks 25.1 Sr–O (2.55 to 2.75 Å), 2.5 Rh–O (2.08 Å) and 1.3 Eu–O (2.33 Å) bonds per nm², for the two new faces together.", "The slab's two sides differ, so its energy and stress are their means, and any pair of numbers is in the order of the terminations.", "The slab's atoms weren't shaken in DFT, so any distortion that orders the orbitals at the face may have been missed. In our tests with a U on six faces whose ions have a choice of orbitals, shaking lowered two surface energies, by 12 and 23%.", "The slab is bare and stoichiometric. A learned potential (PET-OMat) chose its cut and starting positions, from which r²SCAN relaxed it, with its middle held. A reconstruction may have been missed.", "The remaining notes are on the crystal's structure and ground state.", "r²SCAN puts Eu's filled 4f levels too high, which narrows the gap of a compound of divalent Eu or closes it, and its volume can be 5% too small. It also binds trivalent Eu too weakly, by about 0.6 eV for each Eu atom beyond its usual error, in our test against measurement.", "Beside the open 4f shell of trivalent Ce, Eu or Yb, the gap in r²SCAN usually opens at the 4f levels, and was 4 to 8 times too narrow in our tests on five oxides.", "r²SCAN can choose the wrong magnetic order, or give one to a crystal that really has none."], "caution": "The crystal's structure or ground state is in some doubt; see the notes after the results.", "structure": {"cell": {"a": 9.801, "c": 11.447}, "sites": [["Sr", "18e", 0.3695, 0, 0.25], ["Eu", "6a", 0, 0, 0.25], ["Rh", "6b", 0, 0, 0], ["O", "36f", 0.0247, 0.1819, 0.392]], "relaxed_in": "r²SCAN", "starting_structure": "a calculated one from the Materials Project", "slab": {"atoms": 110, "thickness_A": 19.9, "surface_cell": {"a": 9.5, "b": 9.5, "gamma": 117.9}}}, "values": {"mean_surface_energy_J_per_m2": 1.38, "ionisation_energy_eV": null, "electron_affinity_eV": null, "mean_tensile_surface_stress_averaged_over_directions_N_per_m": 0.4, "outer_atoms_move_out_from_slab_middle_A": [{"O": -0.23}, {"O": -0.08}], "moment_within_spheres_of_topmost_atoms_μB": [{"Eu": 5.91}, {"Eu": 6.18}], "their_moment_within_spheres_in_the_crystal_μB": [{"Eu": 6.05}, {"Eu": 6.05}]}, "ground_state": {"method": "r²SCAN", "program": "dft", "energy_above_hull_meV_per_atom": 0, "magnetic_order": "antiferromagnetic"}, "notes_on_the_results": {"notes": ["Once relaxed, the slab seems to have an electric field inside, which tilts its levels from one face to the other. So its levels are unreliable, and aren't given as values.", "Another cut of this face gives 1.34 J/m², as the mean of its two sides.", "The remaining notes are on the crystal's structure and ground state.", "Its Eu has a moment of about 6 μB, which marks it as trivalent, or nearly so. The real trivalent ion has no moment in its ground state, since its orbital moment, which is left out here, cancels its spin. r²SCAN also puts its one empty majority-spin 4f level at or just above the Fermi level, which closes any real gap or makes it far too narrow."]}, "run_times": {"this_property": ["The learned potential PET-OMat, first guess at the structure, which DFT may not use (22 atoms): 15 s on 4 vCPUs (AMD EPYC).", "The learned potential PET-OMat, screening and relaxations of candidate slabs, 4 runs: from 48 s (at most 96 atoms, 1 face) to 5.1 min (at most 96 atoms, 10 faces) on 16 vCPUs, summing to 12 min.", "r²SCAN relaxation in a fixed cell, 11 runs (spin-polarised, cell with vacuum): from 1.9 min (44 atoms, 16 k-points, 5 steps) to 19 min (110 atoms, 16 k-points, 7 steps) on 16 vCPUs (AMD EPYC), summing to 77 min.", "r²SCAN single point, 22 runs (spin-polarised): from 19 s (22 atoms, 5×5×5 k-mesh) to 19 min (110 atoms, 36 k-points, cell with vacuum) on 16 vCPUs, summing to 2.5 h.", "r²SCAN single point (22 atoms, 81 k-points, spin-polarised): 68 s on 4 vCPUs (AMD EPYC).", "r²SCAN single point with band energies, 2 runs (110 atoms, spin-polarised, cell with vacuum): 6.2 min (15 k-points, bands at 17 k-points) and 16 min (36 k-points, bands at 14 k-points) on 16 vCPUs (AMD EPYC).", "r²SCAN single point with band energies, 2 runs (22 atoms, bands at 1 k-point, spin-polarised): 17 s (3×3×3 k-mesh) and 27 s (54 k-points) on 4 vCPUs (AMD EPYC).", "HSE06 single point with band energies (22 atoms, 3×3×3 k-mesh, bands at 4 k-points, spin-polarised): 95 s on 16 vCPUs (AMD EPYC).", "HSE06 single point (66 atoms, 6 k-points, spin-polarised, cell with vacuum): 8.9 min on 16 vCPUs (AMD EPYC).", "HSE06 single point, 2 runs (66 atoms, 9 k-points, spin-polarised, cell with vacuum): 11 to 14 min each on 32 vCPUs (AMD EPYC).", "HSE06 single point, unfinished (44 atoms, 9 k-points, spin-polarised, cell with vacuum): 5.0 h on 16 vCPUs (AMD EPYC).", "Together these used 165 vCPU-hours.", "These runs were for 4 cuts of its faces together."]}}